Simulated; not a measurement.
{"formula": "BaSr3Cu4", "space_group": "P3m1", "property": "surface energy and work function", "of": {"face": "(0 0 0 1)", "terminations": ["Ba, with 2 Cu at 2.14 Å beneath it as cut", "Sr, with 2 Cu at 1.99 Å, Sr at 3.96 Å and Sr at 7.71 Å beneath it as cut"]}, "method": {"name": "r²SCAN+rVV10 on a slab", "program": "dft", "known_error": "In our r²SCAN tests, work functions were 0.2 eV too low on average and up to 0.7 (37 faces of 16 crystals), and five elements' mean surface energies within 21% of measurement; compounds' are untested."}, "notes": ["The surface stress is rough: in our test on one face of a metal, it went from 0.8 to 1.9 N/m with the mesh and the thickness.", "Layers, chains or molecules can stay where they began, with forces under the limit, so the outer atoms' moves are unsure.", "The cut breaks no bond between nearest neighbours.", "The slab's two sides differ, so its energy and stress are their means, and any pair of numbers is in the order of the terminations.", "The slab is bare and stoichiometric. A learned potential (PET-OMat) chose its cut, and r²SCAN+rVV10 relaxed it from the crystal's own positions, with its middle held. A reconstruction may have been missed, and no other thickness was tried."], "structure": {"cell": {"a": 4.302, "c": 15.779}, "sites": [["Ba", "1a", 0, 0, 0], ["Sr", "1a", 0, 0, 0.2605], ["Sr", "1b", "1/3", "2/3", 0.4976], ["Sr", "1b", "1/3", "2/3", 0.7488], ["Cu", "1a", 0, 0, 0.6229], ["Cu", "1b", "1/3", "2/3", 0.136], ["Cu", "1c", "2/3", "1/3", 0.1358], ["Cu", "1c", "2/3", "1/3", 0.623]], "relaxed_in": "r²SCAN+rVV10", "starting_structure": "a calculated one from the Open Quantum Materials Database", "slab": {"atoms": 8, "thickness_A": 15.8, "surface_cell": {"a": 4.3, "b": 4.3, "gamma": 120.0}}}, "values": {"mean_surface_energy_J_per_m2": 0.37, "cleavage_energy_meV_per_A2": 45.9, "work_function_eV": [2.7, 2.81], "mean_tensile_surface_stress_averaged_over_directions_N_per_m": -0.2, "outer_atoms_move_out_from_slab_middle_A": [{"Ba": -0.04}, {"Sr": -0.05}]}, "ground_state": {"method": "r²SCAN+rVV10", "program": "dft", "energy_above_hull_meV_per_atom": 4, "magnetic_order": "none"}, "notes_on_the_results": {"notes": ["Another cut of this face gives 0.36 J/m², as the mean of its two sides."]}, "run_times": {"this_property": ["The learned potential PET-OMat, first guess at the structure, which DFT may not use (8 atoms): 6 s on 4 vCPUs (AMD EPYC).", "The learned potential PET-OMat, screening and relaxations of candidate slabs (at most 112 atoms, 14 faces): 2.8 min on 16 vCPUs (AMD EPYC).", "r²SCAN+rVV10 relaxation in a fixed cell, 2 runs (8 atoms, 81 k-points, cell with vacuum, 4 steps): 9 to 12 s each on 16 vCPUs (Intel Xeon).", "r²SCAN+rVV10 single point, 2 runs (8 atoms, 169 k-points, cell with vacuum): 46 to 47 s each on 4 vCPUs (Intel Xeon).", "r²SCAN+rVV10 single point (8 atoms, 845 k-points): 29 s on 16 vCPUs (Intel Xeon).", "Together these used 65 vCPU-minutes.", "These runs were for 2 cuts of its faces together."]}}